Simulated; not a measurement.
{"formula": "LaAg4ZnAl2", "space_group": "R-3m", "property": "relaxed structure and formation energy", "method": {"name": "r²SCAN", "program": "dft", "known_error": "On alloys and other crystals with few anions or none in our tests, it missed measured formation enthalpies by 0.05 eV per atom and volumes by 1.5% on average. Its competing phases and elements may have used any of our builds. Put on one zero, their energies agreed within 0.13 meV per atom in nine of ten, but about one magnetic run in fifty ended in another state."}, "notes": ["A learned potential took the relaxation's first steps, and DFT finished it. No distortion of lower symmetry was looked for, except any that an order of spins or orbitals brings, so the crystal may be unstable against one.", "The hull is built from a list of measured and predicted phases of these elements, in the same method. Most of those were relaxed by a learned potential and then loosely by DFT, which in a few left the potential's cell as it was.", "In our tests the cohesive energies of 22 transition metals missed by 0.4 eV per atom on average, and a compound carries its elements' errors in proportion.", "The states at the Fermi level are averaged over about 0.1 eV.", "A label such as Ag1 counts that element's sites, in the structure's order.", "The formation energy is relative to double hcp La, fcc Ag, hcp Zn and fcc Al.", "Our list of phases has no other structure of this formula, so none was compared."], "values": {"formation_energy_eV_per_atom": -0.18, "energy_above_hull_meV_per_atom": 113, "cohesive_energy_eV_per_atom": 3.19, "band_gap_eV": 0.0, "states_at_fermi_level_per_eV_per_atom": 0.42, "unenhanced_sommerfeld_coefficient_mJ_per_K2_per_mol_of_atoms": 1.0, "density_g_per_cm3": 7.31, "volume_Å3_per_atom": 19.59, "magnetic_order": "none", "dimensions_of_bonding": 3, "is_polar": false, "nearest_neighbours_Å": {"Ag–Zn": 2.59, "Ag–Al": 2.62, "La–Ag": 3.24}, "neighbours": {"La": "8 Ag (6 at 3.24 and 2 at 3.71 Å) and 6 Al at 3.57 Å", "Ag1": "3 Zn at 2.71 Å, 4 Al (3 at 2.85 and 1 at 2.94 Å), 6 Ag (3 at 3.08 and 3 at 3.10 Å) and 1 La at 3.71 Å", "Ag2": "1 Zn at 2.59 Å, 3 Al at 2.62 Å, 3 Ag at 3.10 Å and 3 La at 3.24 Å", "Zn": "8 Ag (2 at 2.59 and 6 at 2.71 Å) [cube]", "Al": "7 Ag (3 at 2.62, 3 at 2.85 and 1 at 2.94 Å), 3 Zn at 3.31 Å and 3 La at 3.57 Å"}, "lowest_mixture_of_other_formulas": [{"formula": "LaAg3Al2", "space_group": "Cmmm", "share_of_atoms": 0.375, "formation_energy_eV_per_atom": -0.359, "structure_is_from": "the Materials Project"}, {"formula": "LaZn2Al2", "space_group": "I4/mmm", "share_of_atoms": 0.312, "formation_energy_eV_per_atom": -0.507, "structure_is_from": "the Materials Project"}, {"formula": "Ag", "share_of_atoms": 0.312}], "energy_above_that_mixture_meV_per_atom": 113}, "structure": {"cell": {"a": 4.455, "c": 27.35}, "sites": [["La", "3a", 0, 0, 0], ["Ag", "6c", 0, 0, 0.1356], ["Ag", "6c", 0, 0, 0.4055], ["Zn", "3b", 0, 0, 0.5], ["Al", "6c", 0, 0, 0.243]], "relaxed_in": "r²SCAN", "before_relaxation": {"source": "a calculated one from the Alexandria database", "space_group": "R-3m", "cell": {"a": 4.5, "c": 27.324}, "sites": [["La", "3a", 0, 0, 0], ["Ag", "6c", 0, 0, 0.1352], ["Ag", "6c", 0, 0, 0.4038], ["Zn", "3b", 0, 0, 0.5], ["Al", "6c", 0, 0, 0.2444]]}}, "notes_on_the_results": {"notes": ["No lower state came from starting with parallel or opposed spins."]}, "run_times": {"relaxation_and_ground_state": ["The learned potential PET-MAD, first guess at the structure, which DFT may not use (8 atoms): 12 s on 4 vCPUs (AMD EPYC).", "r²SCAN single point, 6 runs (8 atoms): from 7 s (50 k-points, spin-polarised) to 16 s (722 k-points) on 4 vCPUs, summing to 71 s.", "r²SCAN single point, 3 runs (16 atoms, 128 k-points, spin-polarised, light settings): 9 to 15 s each on 16 vCPUs, summing to 34 s.", "r²SCAN relaxation (8 atoms, 338 k-points, 5 steps): 9 s on 16 vCPUs (AMD EPYC).", "r²SCAN single point with band energies (8 atoms, 338 k-points, bands at 156 k-points): 7 s on 16 vCPUs (AMD EPYC).", "Together these used 19 vCPU-minutes."]}}